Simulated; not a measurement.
{"formula": "LiCeZr2N4", "space_group": "Cmcm", "property": "band gap", "method": {"name": "HSE06, without phonons or spin–orbit coupling", "program": "dft", "known_error": "In our tests HSE06 left no gap in two magnets that are measured to have one of about 1 eV or more."}, "notes": ["The calculation keeps the crystal's symmetry, so it could miss a gap that needs orbitals or charges to order, or atoms to pair.", "The remaining notes are on the crystal's structure and ground state.", "r²SCAN leaves the 4f electron of trivalent Ce at the Fermi level, which can make an insulator a metal. A partly filled 4f shell has several states in r²SCAN, and a calculation can end in one that is up to 0.1 eV per atom above the lowest.", "r²SCAN can give a metal moments that are too large, or that the real one lacks, and can choose the wrong order."], "structure": {"cell": {"a": 3.292, "b": 10.786, "c": 11.015}, "sites": [["Li", "4c", 0, 0.1596, 0.25], ["Ce", "4c", 0, 0.8934, 0.25], ["Zr", "8f", 0, 0.3669, 0.5561], ["N", "4a", 0, 0, 0], ["N", "4c", 0, 0.5577, 0.25], ["N", "8f", 0, 0.2654, 0.1123]], "relaxed_in": "r²SCAN", "starting_structure": "a calculated one from the Alexandria database"}, "values": {"band_gap_eV": 0.0, "sizes_of_the_largest_moments_within_atomic_spheres_μB": {"Ce": 0.89}}, "ground_state": {"method": "r²SCAN", "program": "dft", "energy_above_hull_meV_per_atom": 0, "band_gap_eV": 0.0, "magnetic_order": "antiferromagnetic"}, "run_times": {"this_property": ["HSE06 single point with band energies, 2 runs (32 atoms, 40 k-points, bands at 9 k-points, spin-polarised): 11 to 25 min each on 32 vCPUs (Intel Xeon).", "PBEsol+U single point, 2 runs (32 atoms, 8 k-points, spin-polarised): 43 s to 1.9 min each on 4 vCPUs (Intel Xeon).", "PBEsol+U single point (32 atoms, 8 k-points, spin-polarised): 92 s on 16 vCPUs (Intel Xeon).", "PBEsol+U search for the lowest filling of the orbitals (32 atoms, 8 k-points, spin-polarised, light settings): 2.4 min on 4 vCPUs (Intel Xeon).", "Together these used 20 vCPU-hours."]}}